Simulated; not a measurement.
{"formula": "WC", "space_group": "P-6m2", "property": "dilute substitutional solute", "of": {"solute": "Y", "on_the_site_of": "W"}, "method": {"name": "r²SCAN supercell, relaxed in a fixed cell and corrected for its strain", "program": "dft", "known_error": "In pure non-magnetic metals, plain r²SCAN missed 22 measured heats of solution by 0.13 eV on average and up to 0.5, 32 changes of volume by 0.6 Å³ and up to 3.8, with transition metals' the worst, and 18 bindings with a vacancy by 0.07 eV and up to 0.2, and all three heats at saturation were 0.3 to 0.7 eV too high; no compound was checked."}, "notes": ["One atom of Y took the place of one of W in a supercell of 64 atoms that repeats every 9.6 Å, and the atoms were relaxed in the fixed cell.", "No site between the atoms was calculated. Each relaxation kept its starting symmetry, so a lower form with less would have been missed. Zero-point motion and the entropy of vibrations are left out.", "The values leave out spin–orbit coupling."], "caution": "Some of these results are doubtful; see the notes after them.", "values": {"replaces": "W", "heat_of_solution_from_its_element_eV": 3.71, "chemical_potential_of_the_replaced_atom_for_that_heat_from_its_element_eV": -0.35, "heat_of_solution_at_saturation_eV": 4.92, "change_of_volume_Å3_per_solute_atom": 8.0}, "structure": {"cell": {"a": 2.912, "c": 2.836}, "sites": [["W", "1a", 0, 0, 0], ["C", "1d", "1/3", "2/3", 0.5]], "relaxed_in": "r²SCAN", "starting_structure": "a measured one from the Crystallography Open Database"}, "ground_state": {"method": "r²SCAN", "program": "dft", "energy_above_hull_meV_per_atom": 0, "magnetic_order": "none"}, "notes_on_the_results": {"notes": ["Its heat of solution on W is 3.71 eV, counted from hcp Y (space group P6_3/mmc, ferromagnetic in r²SCAN, unlike the real metal; the moments lower it by about 40 meV per atom). That is for the growth of the host that favours the solute most, with a chemical potential, counted from the element at 0 K, of −0.35 eV for W, in equilibrium with elemental C. At saturation the heat on W is 4.92 eV, with chemical potentials, counted from the elements at 0 K, of −1.20 eV for Y and −0.35 eV for W, in equilibrium with solid Y₅W₂C₇ (structure by analogy). The higher that is, the less dissolves there. The other elements' sites weren't calculated, and may be cheaper.", "Relaxing moves the nearest atoms: 6 C by 0.13 Å outwards on average. By the cell's stress and the host's bulk modulus, each atom of Y would swell the crystal by 8.0 Å³, or 77% of a mean atom's volume. For the fixed cell's strain, 0.08 eV has been taken off its energy there. For so large a misfit, larger cells changed the heats by up to 0.2 eV in our tests. No moment was put on the solute."]}, "run_times": {"this_property": ["Choice of a supercell: 3 s on 16 vCPUs (AMD EPYC).", "r²SCAN single point, 3 runs (2 atoms, 6,912 k-points): 9 to 16 s each on 4 vCPUs (Intel Xeon), summing to 40 s.", "r²SCAN single point, 2 runs (64 atoms): 1.8 min (6×6×6 k-mesh) and 2.3 min (3×3×3 k-mesh, spin-polarised) on 16 vCPUs (AMD EPYC).", "r²SCAN relaxation in a fixed cell, 2 runs (64 atoms, 3×3×3 k-mesh): 29 s (4 steps) and 33 s (5 steps) on 16 vCPUs (AMD EPYC).", "Together these used 85 vCPU-minutes.", "Its runs, timed or not, include those on the perfect crystal, but not any shared ones behind its elements' energies and its competing phases."]}}